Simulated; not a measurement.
{"formula": "C28H16Cu2F8N2O10", "space_group": "P-1", "property": "magnetic ground state among collinear orders", "method": {"name": "r²SCAN+rVV10", "program": "dft", "known_error": "On insulators without a U in our tests, it told rightly whether a magnet has a net moment or is an antiferromagnet in 124 of 135, missed measured ordered moments by 0.4 μB on average, and gave an order to 9 of 22 that really have none. Its competing phases and elements may have used any of our builds. Put on one zero, their energies agreed within 0.13 meV per atom in nine of ten, but about one magnetic run in fifty ended in another state."}, "notes": ["The formula unit of a net moment is CuC₁₄O₅NH₈F₄.", "The moments are spins alone, and a site's is that within a sphere whose radius is about 0.4 of its atom's shortest bond.", "A label such as O2 counts that element's sites, in the structure's order.", "r²SCAN binds monovalent Cu in oxides too weakly against divalent Cu and the metal, by about 0.1 eV for each Cu atom in our test against measurement. So it makes Cu₂O unstable against CuO and Cu, though the real one is stable.", "Without a U, the gap in r²SCAN+rVV10 of a compound with moments on an open d shell can be several times too narrow."], "caution": "Some of these results are doubtful; see the notes after them.", "structure": {"cell": {"a": 7.213, "b": 8.361, "c": 11.758, "alpha": 100.68, "beta": 99.96, "gamma": 105.11}, "sites": [["N", "2i", 0.1335, 0.2524, 0.3117], ["H", "2i", 0.051, 0.9739, 0.8019], ["H", "2i", 0.0825, 0.8539, 0.9795], ["H", "2i", 0.047, 0.8376, 0.322], ["H", "2i", 0.0979, 0.3842, 0.9316], ["H", "2i", 0.2229, 0.5869, 0.0275], ["H", "2i", 0.2844, 0.903, 0.3575], ["H", "2i", 0.3036, 0.6261, 0.2428], ["H", "2i", 0.3179, 0.4879, 0.4109], ["Cu", "2i", 0.1612, 0.1419, 0.4468], ["C", "2i", 0.0068, 0.2268, 0.1056], ["C", "2i", 0.023, 0.159, 0.2041], ["C", "2i", 0.0955, 0.4742, 0.0113], ["C", "2i", 0.1085, 0.3974, 0.1162], ["C", "2i", 0.2195, 0.4157, 0.6591], ["C", "2i", 0.2199, 0.4932, 0.2284], ["C", "2i", 0.2301, 0.4172, 0.3232], ["C", "2i", 0.2949, 0.7261, 0.6467], ["C", "2i", 0.3156, 0.605, 0.7108], ["C", "2i", 0.3574, 0.0264, 0.6178], ["C", "2i", 0.3853, 0.9013, 0.6908], ["C", "2i", 0.4317, 0.6669, 0.8264], ["C", "2i", 0.4717, 0.1605, 0.1266], ["C", "2i", 0.4939, 0.0456, 0.195], ["O", "2i", 0.1348, 0.3316, 0.7218], ["O", "2i", 0.1652, 0.9383, 0.3327], ["O", "2i", 0.1791, 0.0113, 0.5695], ["O", "2i", 0.2387, 0.3643, 0.5546], ["O", "2i", 0.5033, 0.1342, 0.6061], ["F", "2i", 0.1806, 0.6725, 0.5365], ["F", "2i", 0.3573, 0.1056, 0.0162], ["F", "2i", 0.3998, 0.8804, 0.1467], ["F", "2i", 0.4597, 0.5612, 0.8947]], "relaxed_in": "r²SCAN+rVV10", "starting_structure": "a measured one from the Crystallography Open Database"}, "values": {"magnetic_order": "ferromagnetic", "kind_of_order_is_decided_in_this_method": false, "net_moment_μB_per_formula_unit": 1.0, "magnetisation_T": 0.036, "site_moments_μB": {"N": 0.06, "Cu": 0.68, "O2": 0.03, "O3": 0.05, "O4": 0.06}, "list_of_orders": [{"order": "spins opposed in none of the Cu–Cu pairs at 3.44 Å, none at 6.01 Å, all at 6.42 Å and none at 10.04 Å", "energy_meV_per_magnetic_atom": -0.2}, {"order": "spins opposed in none of the Cu–Cu pairs at 3.44 Å, none at 6.01 Å, all at 6.42 Å and all at 10.04 Å", "energy_meV_per_magnetic_atom": -0.2}, {"order": "spins opposed in none of the Cu–Cu pairs at 3.44 Å, all at 6.01 Å, none at 6.42 Å and all at 10.04 Å", "energy_meV_per_magnetic_atom": -0.1}, {"order": "spins opposed in none of the Cu–Cu pairs at 3.44 Å, all at 6.01 Å, none at 6.42 Å and none at 10.04 Å", "energy_meV_per_magnetic_atom": -0.1}, {"order": "spins opposed in all of the Cu–Cu pairs at 3.44 Å, none at 6.01 Å, all at 6.42 Å and none at 10.04 Å", "energy_meV_per_magnetic_atom": 0.0}, {"order": "parallel spins", "energy_meV_per_magnetic_atom": 0}]}, "ground_state": {"method": "r²SCAN+rVV10", "program": "dft", "energy_above_hull_meV_per_atom": 275}, "notes_on_the_results": {"notes": ["By their coarse meshes of k-points, the list's energies can be several meV off.", "The lowest orders that were compared lie within 1 meV per magnetic atom of each other, so in this method the crystal would order only below about 10 K, if at all, unless other pairs of spins couple more strongly.", "Its volume ends 5% smaller than in the measured structure from which it began. The calculation leaves out thermal and zero-point expansion.", "The magnetic order is undecided, since the lowest states are too close to rank with confidence. One of them has opposed spins and no net moment, and the values are for another.", "No state is clearly lower than this one, of those found from 17 collinear starts. The list's distances and energies, per Cu, are from rougher runs with fewer k-points, on the structure relaxed from parallel spins. With the full k-points, and relaxed only where that promised a gain, the best other state lies 0.2 meV per Cu lower. That is so slight that parallel spins are shown by convention. The gap depends on the order: in r²SCAN+rVV10 and on the same k-points, another state, with opposed spins and no net moment, has a gap that is 0.05 eV wider. The list leaves out further states, from 0.0 up."]}}